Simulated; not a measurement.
{"formula": "Cu2WTe4", "space_group": "P-42m", "property": "lattice thermal conductivity", "of": {"temperature_K": 600}, "method": {"name": "the phonons' Boltzmann equation with three-phonon, four-phonon and isotope scattering, and wave-like tunnelling between branches, on forces from r²SCAN+rVV10", "program": "The DFT code, phono3py 4.13 and FourPhonon 1.3, with our own scripts for the force constants", "known_error": "In our test of r²SCAN+rVV10 near 300 K on 14 crystals of layers or chains, and none of molecules, it was typically a factor of 1.4 from the measured value, and mostly too high."}, "notes": ["The crystal is taken as perfectly ordered, and any mixing of its elements on one kind of site, as in a solid solution, would usually lower the conductivity, and greatly if their masses differ widely.", "The conductivity is a mean over directions, for the perfect lattice as it is at 0 K, whether or not that survives to this temperature.", "The force constants were fitted to the forces in 148 randomly displaced supercells, with Born charges found by perturbation theory with r²SCAN.", "Across weak bonds the value is the least sure: in three layered crystals, other random supercells moved it by 11 to 24%, and the ratio of the best direction to the worst by up to 37%.", "The strongest bonds set the cubic forces' share, which says little of a loosely held atom.", "The carriers' medians are weighted by the heat that each mode carries, and that of the free path needn't be the product of the other two. These medians follow whichever modes still carry the heat, so more scattering can raise them.", "The carriers' speed along a direction is only its part that way, and the figures that name no direction are of the mean.", "Branches are counted from the lowest at each wavevector.", "The phonons' mesh has 1,859 wavevectors, and a listed mode's share of the heat is that of all its equivalent wavevectors together. The modes nearest Γ also stand for the longer waves that the mesh misses, so their shares, and those of the lowest frequencies, depend on the mesh. The four-phonon rates are sampled at random, so the lifetime and share of a mode that is scattered mostly that way can be far off.", "Tunnelling between branches is in the conductivity, and is left out of the shares of the heat and of the medians.", "Wavevectors q are in the reciprocal axes of the conventional cell.", "The values leave out spin–orbit coupling.", "The remaining notes are on the crystal's structure and ground state.", "r²SCAN+rVV10 puts Cu's and Ag's filled d levels too high, so such a compound's gap is typically 0.6 to 1.1 eV too narrow, and can close."], "values": {"conductivity_W_per_m_K": 1.5, "conductivity_by_axis_W_per_m_K": {"a": 2.0, "b": 2.0, "c": 0.49}, "isotopically_pure_conductivity_W_per_m_K": 1.5, "conductivity_in_100_nm_grains_W_per_m_K": 1.1, "conductivity_by_axis_within_one_100_nm_grain_W_per_m_K": {"a": 1.5, "b": 1.5, "c": 0.34}, "frequency_below_which_heat_is_carried_in_100_nm_grains_cm-1": {"50%": 34, "90%": 85}, "percent_of_heat_by_the_lowest_three_branches_in_100_nm_grains": 75, "lattice_thermal_diffusivity_mm2_per_s": 1.0, "isochoric_heat_capacity_MJ_per_m3_K": 1.45, "heat_carriers": {"median_free_path_nm": 27, "median_speed_km_per_s": 1.5, "median_lifetime_ps": 15, "percent_of_heat_capacity_that_carries_half_the_heat": 1.3}, "heat_carriers_along_the_best_direction": {"median_speed_km_per_s": 1.2, "median_lifetime_ps": 14, "percent_of_heat_capacity_that_carries_half_the_heat": 0.86}, "heat_carriers_along_the_worst_direction": {"median_speed_km_per_s": 0.93, "median_lifetime_ps": 24, "percent_of_heat_capacity_that_carries_half_the_heat": 0.28}, "frequency_below_which_heat_is_carried_cm-1": {"50%": 30, "90%": 66}, "percent_of_heat_by_frequency_cm-1": {"0 to 10": 6, "10 to 20": 26, "20 to 30": 21, "30 to 40": 18, "40 to 50": 11, "50 to 60": 7, "60 to 70": 3, "70 to 80": 1, "80 to 90": 2, "90 to 100": 2, "over 100": 4}, "percent_of_heat_by_branch": {"1": 18, "2": 29, "3": 35, "4": 6, "5": 2, "6": 2, "7 to 21": 9}, "modes_that_carry_the_most_heat": [{"branch": 2, "at": "q = (1/13, 0, 0)", "equivalent_wavevectors": 4, "frequency_cm-1": 8, "speed_km_per_s": 1.7, "lifetime_ps": 280, "percent_of_heat": 4.5}, {"branch": 3, "at": "q = (1/13, 0, 0)", "equivalent_wavevectors": 4, "frequency_cm-1": 14, "speed_km_per_s": 3.1, "lifetime_ps": 74, "percent_of_heat": 3.8}, {"branch": 3, "at": "q = (1/13, 1/13, 0)", "equivalent_wavevectors": 4, "frequency_cm-1": 19, "speed_km_per_s": 2.9, "lifetime_ps": 67, "percent_of_heat": 2.6}, {"branch": 3, "at": "q = (1/13, 1/13, 1/11)", "equivalent_wavevectors": 8, "frequency_cm-1": 21, "speed_km_per_s": 2.7, "lifetime_ps": 37, "percent_of_heat": 2.3}, {"branch": 3, "at": "q = (2/13, 1/13, 1/11)", "equivalent_wavevectors": 16, "frequency_cm-1": 31, "speed_km_per_s": 2.6, "lifetime_ps": 22, "percent_of_heat": 2.2}, {"branch": 3, "at": "q = (1/13, 0, 1/11)", "equivalent_wavevectors": 8, "frequency_cm-1": 16, "speed_km_per_s": 2.6, "lifetime_ps": 31, "percent_of_heat": 2.2}, {"branch": 3, "at": "q = (2/13, 1/13, 0)", "equivalent_wavevectors": 8, "frequency_cm-1": 30, "speed_km_per_s": 2.7, "lifetime_ps": 25, "percent_of_heat": 1.4}, {"branch": 3, "at": "q = (2/13, 0, 1/11)", "equivalent_wavevectors": 8, "frequency_cm-1": 28, "speed_km_per_s": 2.8, "lifetime_ps": 24, "percent_of_heat": 1.4}], "heat_capacity_weighted_anharmonic_linewidth_percent_of_frequency": 2.8, "that_linewidth_without_four_phonon_scattering_percent": 1.5, "cubic_forces_at_classical_thermal_displacements_percent_of_harmonic": 26, "four_phonon_percent_of_heat_carrying_phonons_scattering": 15, "tunnelling_percent_of_conductivity": 4}, "structure": {"cell": {"a": 5.734, "c": 6.03}, "sites": [["Cu", "2e", 0.5, 0, 0], ["W", "1a", 0, 0, 0], ["Te", "4n", 0.2499, 0.2499, 0.2611]], "relaxed_in": "r²SCAN+rVV10", "starting_structure": "a guess, made by putting other elements into another crystal's structure, and relaxing or resizing it with learned potentials"}, "ground_state": {"method": "r²SCAN+rVV10", "program": "dft", "energy_above_hull_meV_per_atom": 45, "magnetic_order": "none"}, "notes_on_the_results": {"notes": ["The conductivity would be 21% higher without four-phonon scattering, and 4% lower in the relaxation-time approximation.", "Our own correction for the longest sound waves, which phono3py's mesh samples poorly, gives 9% of the conductivity.", "The grains' walls are taken to scatter every phonon. The conductivity in grains includes 0.06 W/(m K) of tunnelling, which was calculated again with the walls' scattering added to the modes' widths. The values by axis within one grain include tunnelling.", "Tunnelling isn't calculated again for the mean values without four-phonon scattering and with one isotope of each element, but is held at 0.06 W/(m K).", "By the fitted force constants, the lowest optical mode at Γ is 58 cm⁻¹, with 83% of its kinetic energy on Te and 17% on Cu; and the lowest mode of the waves that double the cell, at Z, is 22 cm⁻¹, moving the atoms mostly perpendicular to c, with 63% of its kinetic energy on Te, 22% on W and 16% on Cu. Under 40 cm⁻¹ the fit can be off by tens of cm⁻¹, and can hide a weak instability. A mode can be low because its atoms are heavy, so these shares needn't show which atom is held most loosely.", "A separate calculation of its harmonic spectrum, by frozen waves, found no imaginary mode at its own wavevectors.", "The remaining notes are on the crystal's structure and ground state.", "Another structure of this formula, one built by analogy with a form of Cu₂WSe₄, in space group I-42m, lies 10 meV per atom below the crystal."]}, "run_times": {"this_property": ["Drawing of randomly displaced supercells: 1 s on 4 vCPUs (AMD EPYC).", "r²SCAN+rVV10 single point, 152 runs: from 8 s (21 atoms, 3×3×3 k-mesh) to 2.0 min (35 atoms, 72 k-points) on 16 vCPUs, summing to 67 min.", "r²SCAN DFPT permittivity and Born charges with their ground state (7 atoms, 108 k-points, further k-points of its own for the field's response): 32 s on 16 vCPUs (Intel Xeon).", "phono3py and FourPhonon, phonon Boltzmann transport with three-phonon scattering and randomly sampled four-phonon processes, after a fit of force constants to given forces (7 atoms, 1,859 three-phonon q-points): 3.4 min on 16 vCPUs (Intel Xeon).", "Together these used 19 vCPU-hours."]}}